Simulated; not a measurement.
{"formula": "GeSi3", "space_group": "P-4m2", "property": "point defect", "of": {"defect": "N on Ge's site"}, "method": {"name": "HSE06 supercell at one k-point, with the atoms relaxed from where r²SCAN left them after a search in PBEsol, and corrected for its size, with r²SCAN's changes of energy in a larger supercell of 96 atoms", "program": "VASP 6.6.1, with our DFT code for the band gap and the permittivities, our DFT code for the step to the valence-band top, and pydefect 0.10.1 for the correction", "known_error": "Twenty donors' levels were 0.13 eV from measured ones on average, but the eight deeper than 0.1 eV were 0.3 off and the worst 1.2; those tests had no larger supercell and no relaxation in the hybrid. Any check of this hybrid's levels against measurement, here or in the notes, used r²SCAN's step from the supercell's highest filled level to the valence-band top. None was repeated with the hybrid's own step, which is used here. That step is calculated in our DFT code, and is taken to be the same in VASP."}, "notes": ["Charges from +1 to −1 were calculated, in a supercell of 48 atoms whose images lie 10.3 Å apart. There, at one mean-value k-point, away from Γ, VASP relaxed eight defect structures with PBEsol, and then, with r²SCAN, the best at each charge that the defect held. A relaxation stops, often at its first step in the second functional, once it is predicted to gain under 4 meV more in the first or 8 meV in the second, and that gain is counted. One that runs out of steps may have up to 50 meV left. The size correction (after Kumagai and Oba) uses a static permittivity of 12.3.", "Only the nearest neighbours are listed, so longer bonds may be left out."], "values": {"host_band_gap_eV": 0.93, "stable_charges": [1, 0, -1], "transition_levels": [{"charges": "+1/0", "above_valence_band_eV": 0.29, "below_conduction_band_eV": 0.63}, {"charges": "0/-1", "above_valence_band_eV": 0.79, "below_conduction_band_eV": 0.13}], "capture_of_a_carrier": {"charge_before": 1, "captures": "electron", "zero_phonon_line_eV": 0.63, "relaxation_energy_eV": 0.44, "mean_phonon_energy_meV": 13, "huang_rhys_factor": 34.6, "classical_barrier_to_nonradiative_capture_eV": 0.02, "emission_peak_if_radiative_eV": null, "emission_width_at_300_K_eV": null}}, "structure": {"cell": {"a": 3.885, "c": 5.493}, "sites": [["Ge", "1a", 0, 0, 0], ["Si", "1c", 0.5, 0.5, 0.5], ["Si", "2g", 0, 0.5, 0.2549]], "relaxed_in": "r²SCAN", "starting_structure": "an ordered model of a disordered alloy, made by putting other elements into a structure from the Materials Project or the Crystallography Open Database and relaxing it with the learned potential PET-OMat"}, "ground_state": {"method": "r²SCAN", "program": "our DFT code", "energy_above_hull_meV_per_atom": 8, "magnetic_order": "none"}, "notes_on_the_results": {"notes": ["VASP then relaxed the perfect cell and three of the defect's structures in HSE06, on the same lattice. The perfect cell's atoms hardly moved. The valence-band top is the perfect cell's highest level, moved by HSE06's own step from its k-point to the true top, and the gap of 0.9 eV is HSE06's by our DFT code. The step from the perfect cell's highest filled level to the valence-band top is 0.26 eV, by two HSE06 runs in our DFT code on r²SCAN's structures: the perfect supercell at its one k-point, and the crystal's own cell on a k-mesh. Having only one k-point shifts that level, usually downwards through the exact exchange, and counting the step from it cancels that error.", "With r²SCAN, VASP also relaxed the states that are stable or nearly so in a larger supercell, of 96 atoms whose images lie 13.5 Å apart, and corrected them likewise. That changed their energies by −0.01 eV at +1, +0.04 eV at 0 and −0.04 eV at −1. HSE06 wasn't run in that cell, and its energies at those charges are given the same changes.", "As the Fermi level rises through the gap, the defect's charge goes from +1 to 0, then −1. (+1/0) lies 0.29 eV above the valence-band top and 0.63 eV below the conduction-band bottom. (0/−1) lies 0.79 eV above the valence-band top and 0.13 eV below the conduction-band bottom.", "Counting from the valence-band top, the study from r²SCAN's energies, in the same gap, has (+1/0) at 0.23 eV; (0/−1) at 0.81 eV.", "At a charge of +1, it has 4 Si at 2.02 Å, where Ge had 4 Si at 2.39 Å. At a charge of 0, with one unpaired electron and 59% of the atoms' spin on one Si, it has 3 Si at 1.85 Å, where Ge had 4 Si at 2.39 Å, and lies 0.6 Å off the site. At a charge of −1, it has 3 Si at 1.83 Å, where Ge had 4 Si at 2.39 Å, and lies 0.8 Å off the site.", "The defect's own relaxation in HSE06 gained 0.00 eV at +1, 0.00 eV at 0 and 0.00 eV at −1.", "At a charge of +1 the defect can capture an electron from the conduction-band bottom, which frees 0.63 eV. The atoms then move, by 4.9 amu^½ Å in mass-weighted distance, and give 0.44 eV to phonons, so the emission peaks at 0.19 eV. By the forces that set off that motion, the phonons' mean energy is 13 meV, and so the Huang–Rhys factor is 35. That makes the band 0.18 eV wide at half its height in the cold, and 0.36 eV at 300 K. The two states' parabolas cross 0.02 eV up, which is the classical barrier to capture without light. Any error in HSE06's gap passes into these energies. Stiff modes rule the phonons' mean energy, so the Huang–Rhys factor is a lower bound. By these energies so much of what the capture frees goes to phonons that it would hardly give light, so its peak and width are only for information. In our one test, HSE06 put the emission of C in GaN 0.6 eV too low.", "The remaining notes are on the crystal's structure and ground state.", "At its size, the gap in r²SCAN is typically 20 to 40% too narrow, by our tests, and can be under half the real one."]}, "run_times": {"this_property": ["Our DFT code, r²SCAN single point (4 atoms, 108 k-points): 3 s on 4 vCPUs (AMD EPYC).", "Our DFT code, HSE06 single point with band energies (4 atoms, 245 k-points, bands at 4 k-points): 32 s on 16 vCPUs (AMD EPYC).", "Our DFT code, r²SCAN single point with band energies (4 atoms, 216 k-points, bands at 4 k-points): 5 s on 4 vCPUs (AMD EPYC).", "Our DFT code, r²SCAN DFPT Γ-point phonons, permittivity and Born charges with their ground state (4 atoms, 256 k-points, 1,372-point k-mesh for the density and further k-points of its own for the field's response): 28 s on 4 vCPUs (AMD EPYC).", "pydefect, finite-size charge corrections, 12 runs: 1 to 2 s each on 4 vCPUs (AMD EPYC), summing to 23 s.", "Our DFT code, HSE06 single point of the perfect supercell for the step to the valence-band top (48 atoms, 1 k-point): 8 s on 16 vCPUs (Intel Xeon).", "Our DFT code, HSE06 single point with band edges for the step to the valence-band top (4 atoms, 245 k-points): 5 s on 16 vCPUs (Intel Xeon).", "Its runs, timed or not, include those on the perfect crystal, and the semilocal search for the defect's structures."]}}